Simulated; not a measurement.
{"formula": "Ca2AuZn4Ge3", "space_group": "P-4m2", "property": "electric field gradients and quadrupole couplings", "method": {"name": "r²SCAN", "program": "dft", "known_error": "These runs use's own PAW data, which differ from the ground state's."}, "notes": ["The gradients are for atoms at rest. Vzz is the tensor's principal value of largest size. A coupling is the size of eQVzz/h, for the isotope's tabulated quadrupole moment Q (Stone, IAEA, INDC(NDS)-0833, 2021). A site's number counts its element's sites in the structure's order.", "Spin–orbit coupling is left out, which can move the gradients at and beside Au. In our tests it moved some heavy elements' by next to nothing, and Bi's in Bi₂Se₃ by over half."], "caution": "Some of these results are doubtful; see the notes after them.", "values": {"sites": {"Ca": {"Vzz_1e21_V_per_m2": -1.06, "asymmetry": 0.68, "isotope": "43Ca", "quadrupole_coupling_size_MHz": 1.05, "highest_NQR_line_MHz": 0.213}, "Au": {"Vzz_1e21_V_per_m2": -15.2, "asymmetry": 0.0, "Vzz_axis": "along c", "isotope": "197Au", "quadrupole_coupling_size_MHz": 200, "highest_NQR_line_MHz": 100}, "Zn1": {"Vzz_1e21_V_per_m2": -1.89, "asymmetry": 0.0, "isotope": "67Zn", "quadrupole_coupling_size_MHz": 5.58, "highest_NQR_line_MHz": 1.68}, "Zn2": {"Vzz_1e21_V_per_m2": -2.14, "asymmetry": 0.0, "isotope": "67Zn", "quadrupole_coupling_size_MHz": 6.32, "highest_NQR_line_MHz": 1.9}, "Zn3": {"Vzz_1e21_V_per_m2": 3.15, "asymmetry": 0.66, "isotope": "67Zn", "quadrupole_coupling_size_MHz": 9.29, "highest_NQR_line_MHz": 2.6}, "Ge1": {"Vzz_1e21_V_per_m2": -10.8, "asymmetry": 0.0, "isotope": "73Ge", "quadrupole_coupling_size_MHz": 51.2, "highest_NQR_line_MHz": 8.53}, "Ge2": {"Vzz_1e21_V_per_m2": 0.54, "asymmetry": 0.76, "isotope": "73Ge", "quadrupole_coupling_size_MHz": 2.58, "highest_NQR_line_MHz": 0.409}}}, "structure": {"cell": {"a": 4.18, "c": 10.854}, "sites": [["Ca", "2g", 0, 0.5, 0.2508], ["Au", "1a", 0, 0, 0], ["Zn", "1c", 0.5, 0.5, 0.5], ["Zn", "1d", 0, 0, 0.5], ["Zn", "2g", 0, 0.5, 0.8601], ["Ge", "1b", 0.5, 0.5, 0], ["Ge", "2g", 0, 0.5, 0.6365]], "relaxed_in": "r²SCAN", "starting_structure": "a calculated one from the Alexandria database"}, "ground_state": {"method": "r²SCAN", "program": "dft", "energy_above_hull_meV_per_atom": 26, "magnetic_order": "none"}, "notes_on_the_results": {"notes": ["At Au, a coarser mesh of k-points changes the gradient by 9%.", "By Löwdin's projections in the DFT code, Au's d orbitals hold 9.69 electrons, and dxy + dx²−y² − (dxz + dyz)/2 − dz² is −0.01, with z along the axis of Vzz. These counts move charge from anions to cations, so they compare only between sites with like neighbours, and to about 0.03 electron. A positive imbalance makes Vzz more positive, but uneven p orbitals, which aren't counted, often outweigh it.", "The gradient at Au is less sure than the known error says. Those of linear gold(I) were 11 to 38% too small, and those of square-planar gold(III) up to 1.9 mm/s off, most of all where the measured one is near zero.", "At Ca, Zn1, Zn2, Zn3, Ge1 and Ge2, a coarser mesh of k-points may change the gradient by up to a quarter, or by 0.04 × 10²¹ V/m² where it is small."]}, "run_times": {"this_property": ["r²SCAN single point with electric field gradients (10 atoms, 2,000 k-points): 2.9 min on 4 vCPUs (Intel Xeon).", "r²SCAN single point with electric field gradients on a coarser k-mesh as a check (10 atoms, 968 k-points): 60 s on 4 vCPUs (Intel Xeon).", "r²SCAN single point (10 atoms, 432 k-points): 35 s on 4 vCPUs (AMD EPYC).", "Together these used 18 vCPU-minutes."]}}